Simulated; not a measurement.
{"formula": "Zn2InTeO6", "space_group": "C2/c", "property": "magnetic ground state among collinear orders", "method": {"name": "r²SCAN", "program": "dft", "known_error": "On insulators without a U in our tests, it told rightly whether a magnet has a net moment or is an antiferromagnet in 124 of 135, missed measured ordered moments by 0.4 μB on average, and gave an order to 9 of 22 that really have none. Its competing phases and elements may have used any of our builds. Put on one zero, their energies agreed within 0.13 meV per atom in nine of ten, but about one magnetic run in fifty ended in another state."}, "notes": ["The moments are spins alone, and a site's is that within a sphere whose radius is about 0.4 of its atom's shortest bond.", "A label such as O1 counts that element's sites, in the structure's order.", "The values leave out spin–orbit coupling.", "The gap of an oxide of Zn, Cd, In or tetravalent Sn in r²SCAN is often half the real one."], "caution": "Some of these results are doubtful; see the notes after them.", "structure": {"cell": {"a": 9.806, "b": 9.432, "c": 5.549, "beta": 98.74}, "sites": [["Zn", "8f", 0.1839, 0.0929, 0.3093], ["In", "4e", 0, 0.4101, 0.25], ["Te", "4e", 0, 0.7781, 0.25], ["O", "8f", 0.1063, 0.2427, 0.0911], ["O", "8f", 0.1134, 0.4091, 0.6202], ["O", "8f", 0.1276, 0.0864, 0.6385]], "relaxed_in": "r²SCAN", "starting_structure": "a calculated one from the Alexandria database"}, "values": {"magnetic_order": "antiferromagnetic", "kind_of_order_is_decided_in_this_method": true, "net_moment_μB_per_formula_unit": 0.0, "site_moments_μB": {"Te": [0.09, -0.09], "O1": [0.1, -0.1], "O2": [0.09, -0.09], "O3": [0.06, -0.06]}, "list_of_orders": [{"order": "the ground state's order", "energy_meV_per_magnetic_atom": -3.0}, {"order": "parallel spins", "energy_meV_per_magnetic_atom": 0}, {"order": "no moments", "energy_meV_per_magnetic_atom": 3.2}]}, "ground_state": {"method": "r²SCAN", "program": "dft", "energy_above_hull_meV_per_atom": 119}, "notes_on_the_results": {"notes": ["By their coarse meshes of k-points, the list's energies can be several meV off.", "Spins are parallel out to 2.93 Å, and opposed in all of the O2–O2 pairs at 2.96 Å and in none of the O2–O3 pairs at 3.05 Å.", "This is the lowest state found from ten collinear starts. The list's distances and energies, per Te or O atom, are from rougher runs with fewer k-points, on the structure relaxed from parallel spins. With the full k-points, and relaxed only where that promised a gain, this state lies 3.3 meV per Te or O atom below parallel spins. Relaxing this order promised next to no gain, so its structure is the one to which the parallel start relaxed.", "By the formula's charges, its Te has a partly filled s shell, so in the real crystal those ions may split into two valences, and have no moments. In our tests the lowest forms of BaBiO₃, SrBiO₃ and BiO₂ had two Bi sites and no moments."]}}